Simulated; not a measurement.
{"formula": "C6H10Cl4N2Pt", "space_group": "P2_1/c", "property": "band gap", "method": {"name": "HSE06, without phonons or spin–orbit coupling, but for the values that name the coupling", "program": "dft", "known_error": ""}, "notes": ["If this gap lies between the filled and the empty d levels of Pt, excitations within that shell can absorb light far below it.", "The change that spin–orbit coupling makes to the gap is from HSE06 made self-consistent with it.", "Coordinates of k are in the reciprocal axes of the conventional cell."], "values": {"band_gap_eV": 3.52, "gap_type": "direct", "valence_top_at": "Γ", "conduction_bottom_at": "Γ", "least_direct_gap_eV": 3.52, "band_gap_with_spin_orbit_eV": 3.51, "gap_type_with_spin_orbit": "indirect, but nearly direct", "least_direct_gap_with_spin_orbit_eV": 3.53}, "structure": {"cell": {"a": 5.959, "b": 8.776, "c": 11.675, "beta": 103.88}, "sites": [["N", "4e", 0.2687, 0.0354, 0.1303], ["H", "4e", 0.2085, 0.0117, 0.5278], ["H", "4e", 0.2444, 0.1307, 0.6525], ["H", "4e", 0.255, 0.6407, 0.2157], ["H", "4e", 0.4675, 0.6832, 0.1381], ["H", "4e", 0.4782, 0.1008, 0.5849], ["Pt", "2a", 0, 0, 0], ["C", "4e", 0.3303, 0.0476, 0.6085], ["C", "4e", 0.4016, 0.5932, 0.1864], ["C", "4e", 0.4183, 0.0608, 0.2101], ["Cl", "4e", 0.1427, 0.1678, 0.879], ["Cl", "4e", 0.188, 0.7984, 0.9324]], "relaxed_in": "r²SCAN+rVV10", "starting_structure": "a measured one from the Crystallography Open Database"}, "ground_state": {"method": "r²SCAN+rVV10", "program": "dft", "energy_above_hull_meV_per_atom": 264, "band_gap_eV": 2.45, "band_gap_with_spin_orbit_eV": 2.41, "magnetic_order": "none"}, "notes_on_the_results": {"notes": ["The conduction bands are as low at a point near k = (0.12, 0.38, 0.24), to within 0.01 eV."]}, "run_times": {"this_property": ["HSE06 single point with band energies (46 atoms, 16 k-points, bands at 6 k-points): 34 s on 32 vCPUs (Intel Xeon).", "HSE06 single point with band energies (46 atoms, 6 k-points, bands at 2 k-points): 13 s on 16 vCPUs (Intel Xeon).", "HSE06+SOC single point with band energies (46 atoms, 6 k-points, bands at 2 k-points): 82 s on 32 vCPUs (Intel Xeon).", "Together these used 65 vCPU-minutes."]}}